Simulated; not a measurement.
{"formula": "WPd3Pt4", "space_group": "I4/mmm", "property": "optical response and colour of a metal", "method": {"name": "r²SCAN", "program": "dft", "known_error": "In our tests on 21 metals, its reflectance near 633 nm missed the measured one by 4 percentage points in the median, but by 19 to 28 in copper, TiN and AuAl₂, and in an earlier test by 38 in VN."}, "notes": ["The spectrum is that of independent particles, without local fields or spin–orbit coupling. The free electrons' damping isn't calculated, but taken as 0.1 eV. The transitions between bands are smeared by 0.1 eV, and their lifetimes, which would smooth peaks and dips, are left out.", "A reflectance is a flat surface's at normal incidence, and the colour is that of its mirror reflection in daylight. They and ε are means over polarisations. The film is free-standing and has that mean ε, and the sunlight is AM1.5G. The sphere is far smaller than the wavelength, and a value for a range is a mean over photon energy.", "The lowest plasmon is taken as the first energy at which ε₁ rises through zero with an ε₂ under 2, or under 5 if that zero is sharp."], "structure": {"cell": {"a": 3.946, "c": 15.561}, "sites": [["W", "2a", 0, 0, 0], ["Pd", "2b", 0, 0, 0.5], ["Pd", "4e", 0, 0, 0.2523], ["Pt", "8g", 0, 0.5, 0.1195]], "relaxed_in": "r²SCAN", "starting_structure": "a calculated one from the Alexandria database"}, "values": {"unscreened_plasma_energy_of_free_electrons_eV": 4.06, "least_unscreened_plasma_energy_over_polarisations_eV": 3.69, "polarisation_of_plasmon_and_onset": "across c", "lowest_plasmon_eV": null, "interband_onset_eV": null, "reflectance_percent": {"450 nm": 64, "550 nm": 64, "633 nm": 70, "650 nm": 70}, "permittivity_at_633_nm": {"ε1": -14, "ε2": 29}, "interband_ε2": {"0.5 eV": 137, "0.75 eV": 90, "1 eV": 71, "1.25 eV": 59, "1.5 eV": 52, "2 eV": 28, "3 eV": 19, "5 eV": 5.2}, "plasmonic_quality_−ε1/ε2_at_633_nm": 0.48, "colour_CIELAB": {"L*": 84, "a*": 4, "b*": 1, "C*": 4}, "sunlight_absorbed_by_an_opaque_piece_percent": 30, "daylight_through_a_10_nm_film_percent": 16, "width_of_hyperbolic_range_eV": 0.0, "absorption_of_a_small_sphere_in_water_um2_per_um3": {"400 to 700 nm": 11, "700 to 1350 nm": 2.6}, "mean_interband_ε2_from_800_to_2500_nm": 77}, "ground_state": {"method": "r²SCAN", "program": "dft", "energy_above_hull_meV_per_atom": 21, "magnetic_order": "none"}, "notes_on_the_results": {"notes": ["The free electrons' plasma energy is 4.06 eV (4.2 across c and 3.7 along c). The plasmon is given for light polarised across c, where the crystal conducts best. That polarisation's ε₁ first rises through zero at 8.31 eV, but with an ε₂ of 3.1 that is too damped to count as a plasmon. With such a loss a zero counts only if its width is under a fifth of its energy, and this one's width is 5.10 eV. That polarisation has no plasmon up to 24 eV.", "For light polarised across c, the ε₂ of the transitions between bands is already over 1 at 0.3 eV, the lowest energy that is looked at, so no onset is given.", "At 633 nm, depending on the polarisation, it reflects 71% across c and 68% along c, a contrast of 2 points by the unrounded values.", "The absorption of a small sphere of it in water has no strong, clear peak between 0.5 and 5 eV, but rises to 102 μm² per μm³ by 5 eV. The sphere's plasmon needs ε₁ near −3.5 and a small ε₂.", "From 0.58 eV to 0.91 eV, ε₁ is negative for one polarisation and positive for another, and that is the widest of several such stretches. But to count as hyperbolic it has to be larger in size than ε₂ in both, and no such range is 0.05 eV wide. Within that stretch it comes nearest at 0.74 eV, where ε is −17 + 96i across c and 5.4 + 92i along c."]}, "run_times": {"this_property": ["r²SCAN single point with independent-particle optics (8 atoms, 512 k-points, 149 bands, k·p interpolation between the k-points): 1.9 min on 4 vCPUs (AMD EPYC)."]}}